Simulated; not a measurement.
{"formula": "Sc4IrPd2Zn", "space_group": "R-3m", "property": "electric field gradients and quadrupole couplings", "method": {"name": "r²SCAN", "program": "our DFT code", "known_error": "These runs use's own PAW data, which differ from the ground state's."}, "notes": ["The gradients are for atoms at rest. Vzz is the tensor's principal value of largest size. A coupling is the size of eQVzz/h, for the isotope's tabulated quadrupole moment Q (Stone, IAEA, INDC(NDS)-0833, 2021). A site's number counts its element's sites in the structure's order.", "Spin–orbit coupling is left out, which can move the gradients at and beside Ir. In our tests it moved some heavy elements' by next to nothing, and Bi's in Bi₂Se₃ by over half."], "caution": "Some of these results are doubtful; see the notes after them.", "values": {"sites": {"Sc1": {"Vzz_1e21_V_per_m2": -1.64, "asymmetry": 0.0, "isotope": "45Sc", "quadrupole_coupling_size_MHz": 8.72, "highest_NQR_line_MHz": 1.87}, "Sc2": {"Vzz_1e21_V_per_m2": 1.47, "asymmetry": 0.0, "isotope": "45Sc", "quadrupole_coupling_size_MHz": 7.81, "highest_NQR_line_MHz": 1.67}, "Ir": {"Vzz_1e21_V_per_m2": 2.26, "asymmetry": 0.0, "Vzz_axis": "along c (towards a neighbouring Sc)", "isotope": "191Ir", "quadrupole_coupling_size_MHz": 44.5, "highest_NQR_line_MHz": 22.3}, "Pd": {"Vzz_1e21_V_per_m2": -1.75, "asymmetry": 0.0, "isotope": "105Pd", "quadrupole_coupling_size_MHz": 28.0, "highest_NQR_line_MHz": 8.39}, "Zn": {"Vzz_1e21_V_per_m2": -0.51, "asymmetry": 0.0, "isotope": "67Zn", "quadrupole_coupling_size_MHz": 1.5, "highest_NQR_line_MHz": 0.449}}}, "structure": {"cell": {"a": 4.634, "c": 22.843}, "sites": [["Sc", "6c", 0, 0, 0.1212], ["Sc", "6c", 0, 0, 0.3719], ["Ir", "3a", 0, 0, 0], ["Pd", "6c", 0, 0, 0.2485], ["Zn", "3b", 0, 0, 0.5]], "relaxed_in": "r²SCAN", "starting_structure": "a calculated one from the Alexandria database"}, "ground_state": {"method": "r²SCAN", "program": "our DFT code", "energy_above_hull_meV_per_atom": 4, "magnetic_order": "none"}, "notes_on_the_results": {"notes": ["By Löwdin's projections in our DFT code, Ir's d orbitals hold 8.17 electrons, and dxy + dx²−y² − (dxz + dyz)/2 − dz² is +0.02, with z along the axis of Vzz. These counts move charge from anions to cations, so they compare only between sites with like neighbours, and to about 0.03 electron. A positive imbalance makes Vzz more positive, but uneven p orbitals, which aren't counted, often outweigh it.", "The gradient at Pd is what is left of large parts that cancel. In our repeats of gradients over 0.3 × 10²¹ V/m² that passed our other checks, our DFT code's and VASP's sizes differed by over a quarter at 3 of 36 sites of Pd.", "The gradient at Ir is less sure than the known error says.", "At Sc1, Sc2, Pd and Zn, a coarser mesh of k-points may change the gradient by up to a quarter, or by 0.04 × 10²¹ V/m² where it is small."]}, "run_times": {"this_property": ["Our DFT code, r²SCAN single point with electric field gradients (8 atoms, 2,916 k-points): 77 s on 4 vCPUs (Intel Xeon).", "Our DFT code, r²SCAN single point with electric field gradients on a coarser k-mesh as a check (8 atoms, 1,372 k-points): 66 s on 4 vCPUs (Intel Xeon).", "Our DFT code, r²SCAN single point (8 atoms, 784 k-points): 25 s on 4 vCPUs (AMD EPYC).", "Together these used 11 vCPU-minutes."]}}